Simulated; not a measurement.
{"formula": "ZrRhAu2", "space_group": "I-4m2", "property": "Bader charges", "method": {"name": "r²SCAN, with Bader's analysis of the density", "program": "our DFT code", "known_error": "In our tests on over 100 crystals, our DFT code's and VASP's mean charges of an element differed by 0.01 e in the median, and by about 0.3 e at most, in perchlorates, where our DFT code's match a calculation with all the electrons."}, "notes": ["A Bader charge is not an oxidation state: in a salt it's usually smaller, and in an alloy it also counts how the atoms share the space.", "Our own script averages the atoms' charges, and gives any maximum of the density on a bond between two like atoms of a non-metal or metalloid to those atoms.", "Electrons between the atoms, as in an electride, count as an atom's unless the density has a maximum there.", "The values leave out spin–orbit coupling."], "caution": "The crystal's structure or ground state is in some doubt; see the notes after the results.", "values": {"mean_charges_e": {"Zr": 1.83, "Rh": -0.48, "Au": -0.67}, "mean_basin_volumes_Å3": {"Zr": 12.5, "Rh": 17.3, "Au": 19.1}}, "structure": {"cell": {"a": 4.077, "c": 8.197}, "sites": [["Zr", "2a", 0, 0, 0], ["Rh", "2c", 0, 0.5, 0.25], ["Au", "2b", 0, 0, 0.5], ["Au", "2d", 0, 0.5, 0.75]], "relaxed_in": "r²SCAN", "starting_structure": "a calculated one from the Alexandria database"}, "ground_state": {"method": "r²SCAN", "program": "our DFT code", "energy_above_hull_meV_per_atom": 11, "magnetic_order": "none"}, "notes_on_the_results": {"notes": ["The remaining notes are on the crystal's structure and ground state.", "Another structure of this formula, one built by analogy with a form of HfRhAu₂, in space group P4/nmm, lies 10 meV per atom below the crystal."]}, "run_times": {"this_property": ["Our DFT code, r²SCAN single point with Bader charges (4 atoms, 3,200 k-points): 20 s on 4 vCPUs (Intel Xeon)."]}}